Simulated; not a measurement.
{"formula": "Ti3CP", "space_group": "Cmcm", "property": "electric field gradients and quadrupole couplings", "method": {"name": "r²SCAN", "program": "dft", "known_error": "In our tests on 74 crystals, 83 quadrupole couplings of various elements lay typically 10% from the measured ones, and within 25% four times in five, though small ones can be far off."}, "notes": ["The gradients are for atoms at rest. Vzz is the tensor's principal value of largest size. A coupling is the size of eQVzz/h, for the isotope's tabulated quadrupole moment Q (Stone, IAEA, INDC(NDS)-0833, 2021). A site's number counts its element's sites in the structure's order."], "caution": "Some of these results are doubtful; see the notes after them.", "values": {"sites": {"Ti1": {"Vzz_1e21_V_per_m2": -7.64, "asymmetry": 0.73, "Vzz_axis": "along c", "isotope": "49Ti", "quadrupole_coupling_size_MHz": 45.6, "highest_NQR_line_MHz": 9.21}, "Ti2": {"Vzz_1e21_V_per_m2": 3.07, "asymmetry": 0.05, "Vzz_axis": "at 88° to its shortest bond (to C)", "isotope": "49Ti", "quadrupole_coupling_size_MHz": 18.3, "highest_NQR_line_MHz": 3.93}, "C": {"Vzz_1e21_V_per_m2": -0.49, "asymmetry": 0.57}, "P": {"Vzz_1e21_V_per_m2": -2.03, "asymmetry": 0.04}}}, "structure": {"cell": {"a": 3.226, "b": 10.109, "c": 7.995}, "sites": [["Ti", "4c", 0, 0.0609, 0.25], ["Ti", "8f", 0, 0.3674, 0.0551], ["C", "4a", 0, 0, 0], ["P", "4c", 0, 0.7469, 0.25]], "relaxed_in": "r²SCAN", "starting_structure": "a calculated one from the Alexandria database"}, "ground_state": {"method": "r²SCAN", "program": "dft", "energy_above_hull_meV_per_atom": 0, "magnetic_order": "none"}, "notes_on_the_results": {"notes": ["At C and P, a coarser mesh of k-points may change the gradient by up to a quarter, or by 0.04 × 10²¹ V/m² where it is small."]}, "run_times": {"this_property": ["r²SCAN single point with electric field gradients, 2 runs (10 atoms): 13 s (1,500 k-points) and 24 s (3,024 k-points) on 16 vCPUs (AMD EPYC)."]}}